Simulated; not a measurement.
{"formula": "Hg2ZnS3", "space_group": "P3m1", "property": "surface energy and band edges", "of": {"face": "(1 0 -1 0)", "terminations": ["half a plane of HgS, with HgS at 1.17 Å beneath it as cut", "half a plane of HgS, with ZnS at 1.17 Å beneath it as cut"]}, "method": {"name": "r²SCAN on a slab", "program": "dft"}, "notes": ["The cut leaves half of one plane on each side, and a face that ends in a whole plane can have very different values.", "The cut breaks 7.4 Hg–S (2.54 to 2.55 Å) and 2.5 Zn–S (2.43 Å) bonds per nm², for the two new faces together.", "The slab's two sides differ, so its energy and stress are their means, and any pair of numbers is in the order of the terminations.", "The slab is bare and stoichiometric. A learned potential (PET-OMat) chose its cut.", "The values leave out spin–orbit coupling."], "caution": "Some of these results are doubtful; see the notes after them.", "values": {"mean_surface_energy_J_per_m2": null, "ionisation_energy_eV": null, "electron_affinity_eV": null}, "structure": {"cell": {"a": 4.041, "c": 10.07}, "sites": [["Hg", "1a", 0, 0, 0], ["Hg", "1b", "1/3", "2/3", 0.3522], ["Zn", "1c", "2/3", "1/3", 0.67], ["S", "1a", 0, 0, 0.2503], ["S", "1b", "1/3", "2/3", 0.6041], ["S", "1c", "2/3", "1/3", 0.9]], "relaxed_in": "r²SCAN", "starting_structure": "a calculated one from the Alexandria database", "slab": {"atoms": 72, "thickness_A": 21.0, "surface_cell": {"a": 8.08, "b": 10.07, "gamma": 90.0}}}, "ground_state": {"method": "r²SCAN", "program": "dft", "energy_above_hull_meV_per_atom": 55, "magnetic_order": "none"}, "notes_on_the_results": {"notes": ["As cut, the slab seems to have an electric field inside, from a polar cut or from charge that passes between its sides, and it wasn't relaxed. Another termination of this face needn't have one. Such a field tilts a slab's levels, and makes its energy depend on its thickness. So its figures are unreliable, and none is given as a value.", "The remaining notes are on the crystal's structure and ground state.", "In r²SCAN, a gap as narrow as this crystal's is often half the real one, or less."], "on_the_method": {"known_error": "None applies, since it gives no value."}}, "run_times": {"this_property": ["The learned potential PET-OMat, first guess at the structure, which DFT may not use (6 atoms): 10 s on 4 vCPUs (AMD EPYC).", "The learned potential PET-OMat, screening and relaxations of candidate slabs, 5 runs (at most 128 atoms): from 56 s (1 face) to 5.0 min (14 faces) on 16 vCPUs, summing to 9.9 min.", "r²SCAN relaxation in a fixed cell, 2 runs (12 k-points, cell with vacuum, 6 steps): 39 s (36 atoms) and 67 s (54 atoms) on 16 vCPUs (AMD EPYC).", "r²SCAN single point, 21 runs: from 27 s (36 atoms, 21 k-points, cell with vacuum) to 5.5 min (108 atoms, 20 k-points, cell with vacuum) on 16 vCPUs (AMD EPYC), summing to 32 min.", "r²SCAN single point, 9 runs: from 15 s (6 atoms, 238 k-points) to 71 s (6 atoms, 1,596 k-points) on 4 vCPUs, summing to 4.5 min.", "r²SCAN single point with band energies (54 atoms, 15 k-points, bands at 17 k-points, cell with vacuum): 1.7 min on 16 vCPUs (AMD EPYC).", "r²SCAN single point with band energies (6 atoms, 144 k-points, bands at 1 k-point): 5 s on 4 vCPUs (AMD EPYC).", "HSE06 single point with band energies (6 atoms, 144 k-points, bands at 1 k-point): 17 s on 16 vCPUs (AMD EPYC).", "HSE06 single point (36 atoms, 6 k-points, cell with vacuum): 88 s on 16 vCPUs (AMD EPYC).", "Together these used 13 vCPU-hours.", "These runs were for 9 cuts of its faces together."]}}